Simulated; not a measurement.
{"formula": "Bi2Te3", "space_group": "Fmm2", "property": "effective masses", "method": {"name": "r²SCAN+rVV10 without spin–orbit coupling or phonons, as the bare bands' conductivity masses, averaged over each edge's carriers at 300 K", "program": "The DFT code and BoltzTraP2 26.3.1", "known_error": "In our tests on two lead chalcogenides, of whose gaps spin–orbit coupling takes much, masses without it were about four times the measured ones or more."}, "notes": ["The layers lie in the ac plane.", "A carrier's mass is the harmonic mean over directions.", "The distance to the next band is the least at one k-point, among the states within 0.1 eV of the edge.", "Coordinates of k are in the reciprocal axes of the conventional cell.", "The remaining notes are on the crystal's structure and ground state.", "The ground state's two gaps alone don't show whether spin–orbit coupling has inverted the bands.", "Without spin–orbit coupling, the gap in r²SCAN+rVV10 of a compound of Pb, Bi or Po can be far wider than the real one, as it is in PbTe and Bi₂Te₃.", "With spin–orbit coupling a gap in r²SCAN+rVV10 is usually too narrow, unless the bands are inverted, so it needn't be nearer the real one than the gap without."], "caution": "Some of these results are doubtful; see the notes after them.", "values": {"electron_mass_mₑ": 0.14, "electron_masses_by_direction_mₑ": {"along a": 0.099, "along c": 0.11, "along b": 0.44}, "electron_mass_within_layers_mₑ": 0.11, "electron_density_of_states_mass_mₑ": 0.15, "effective_density_of_conduction_states_at_300_K_per_cm3": 1.5e+18, "conduction_bottom_at": "Γ", "distance_to_the_next_conduction_band_eV": 0.58, "hole_mass_mₑ": 0.37, "hole_masses_by_direction_mₑ": {"along a": 0.24, "along b": 0.36, "along c": 0.75}, "hole_mass_within_layers_mₑ": 0.37, "hole_density_of_states_mass_mₑ": 0.47, "effective_density_of_valence_states_at_300_K_per_cm3": 8.2e+18, "valence_top_at": "Γ", "distance_to_the_next_valence_band_eV": 0.61}, "measured": ["Measured on Bi2Te3 (tetradymite, R-3m): electron mass 0.58 m_e (density-of-states).", "Measured on Bi2Te3 (rhombohedral tetradymite, R-3m): electron mass 0.25 m_e (single crystal, in the basal plane, 300 K, time-resolved ARPES).", "Measured on Bi2Te3 (rhombohedral tetradymite, R-3m): electron mass 0.06 m_e (in the basal plane, quantum oscillations).", "Measured on Bi2Te3 (R-3m): hole mass 0.21 m_e (300 K).", "Measured on Bi2Te3 (rhombohedral, quintuple-layer structure, R-3m): hole mass 0.08 m_e (in the basal plane, cyclotron resonance)."], "structure": {"cell": {"a": 4.393, "b": 21.723, "c": 7.517}, "sites": [["Bi", "8c", 0, 0.0962, 0], ["Te", "4a", 0, 0, 0.3337], ["Te", "8c", 0, 0.1754, 0.6642]], "relaxed_in": "r²SCAN+rVV10", "starting_structure": "a calculated one from the Alexandria database"}, "ground_state": {"method": "r²SCAN+rVV10", "program": "dft", "energy_above_hull_meV_per_atom": 16, "magnetic_order": "none"}, "notes_on_the_results": {"notes": ["Spin–orbit coupling, which is left out, takes much of HSE06's gap, so the real masses may be far from these, and even several times lighter.", "Spin–orbit coupling may invert these bands, which would make these masses false.", "With spin–orbit coupling the conduction bottom is at a point near k = (0, 0.17, 0), so the electrons' masses may differ from these.", "The remaining notes are on the crystal's structure and ground state.", "The crystal's relaxation moved far from the starting structure.", "The crystal's relaxation began in space group C2 with 5 atoms in the primitive cell, and ended within 0.03 Å of the higher symmetry of space group Fmm2.", "The crystal lies 16 meV per atom above another structure of this formula, a measured one (COD 9012064) in space group R-3m."]}, "run_times": {"this_property": ["r²SCAN+rVV10 single point with band energies (5 atoms, 147 k-points, bands at 88 k-points): 19 s on 4 vCPUs (AMD EPYC).", "r²SCAN+rVV10 single point with band energies, 4 runs (5 atoms, 147 k-points): from 10 s (bands at 320 k-points) to 16 s (bands at 299 k-points) on 16 vCPUs (AMD EPYC), summing to 50 s.", "BoltzTraP2, band interpolation and Boltzmann transport (5 atoms, 3 bands, 609 irreducible k-points): 5 s on 4 vCPUs (AMD EPYC).", "Together these used 15 vCPU-minutes."]}}